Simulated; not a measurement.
{"material": "amorphous Si₀.₅Sm₀.₅O₁.₂₇N₀.₃₂ on Si₃Ge", "family": "amorphous insulators on silicon, germanium and other cubic channels", "design": {"channel": "Si3Ge", "host": "Si", "guest": "Sm", "share": 0.5, "nitrogen": 0.2}, "what": "one cell of amorphous Si₀.₅Sm₀.₅O₁.₂₇N₀.₃₂", "formula": "Sm21N13O54Si21", "method": "Quenched from the melt with the learned potential PET-MAD, which also gave the vibrations, and relaxed with its cell in r²SCAN (our DFT code). The gap with vibrations is from one snapshot, so its difference from the gap at rest is noisy. A gap is at Γ. It passes over one filled level for every 20 anions, and up to as many empty ones that are spread over fewer than ten atoms. The optical permittivity is from r²SCAN in VASP.", "check_against_measurements": {"summary": "This method failed its check, against internal photoemission from one group on 12 channels and photoemission from seven groups on silicon. Between channels, a change in the insulator's conduction edge over the channel's valence edge was 0.68 eV off (root mean square), where 0.5 was allowed and predicting no change gives 0.70. A change of insulator was 0.69 eV off for electrons, against 0.64, and 0.87 for holes, against 0.92. Without silica, both were about twice as far off as predicting no change. Against internal photoemission, the conduction edges of insulators other than silica lay 0.5 eV too low on silicon, on average, and 0.5 eV too high on germanium. Barriers for holes were 0.7 eV too high on average, and Al₂O₃'s and HfO₂'s on silicon 0.9 to 2.3 eV too high. Nine of the alloy channels weren't compared, SiGe among them. The channel's gap, which the barrier for electrons subtracts, is unchecked, as are the density, the permittivity and the bonds.", "properties": {}}, "known_limit": "Where our DFT code holds a lanthanide's 4f shell in the core, it uses pslibrary's PAW files with an added f projector. That projector was set by agreement with VASP, so a repeat in VASP isn't wholly independent.", "caveats": ["The learned potential treated Sm as Y. DFT has Sm with its 4f shell in the core, so the edges leave out any 4f levels.", "By our own rule, a cell is partly crystallised if its cations' strongest Bragg peak is over half a perfect crystal's. Glassy ones have 0.15 to 0.4 of it, and some lie between.", "The hybrid's gaps of these glasses can miss those of real films by about 2 eV either way. Silica's is 9.9 eV against a measured 8.9 (Afanas'ev and Stesmans, 2000)."], "quench_ps": 13.8, "partly_crystallised": false, "density_g_cm3": 5.229, "optical_permittivity_zz": 3.55, "gap_ev": {"r2scan": 3.295, "hse06": 4.174, "dielectric_dependent_pbe0": 5.166, "dielectric_dependent_pbe0_with_vibrations": 4.922}, "cations": {"Si": {"anions_around": 4.0, "median_bond_angstrom": 1.657}, "Sm": {"anions_around": 6.667, "median_bond_angstrom": 2.421}}, "largest_force_left_ev_angstrom": 0.048, "structure_from_learned_potential": {"lattice_angstrom": [[11.384, 0.0, 0.0], [0.0, 11.384, 0.0], [0.0, 0.0, 11.384]], "sites_fractional": [["Si", 0.3969, 0.1537, 0.1432], ["O", 0.66, 0.0962, 0.7439], ["O", 0.4469, 0.6206, 0.6228], ["Sm", 0.833, 0.9894, 0.9274], ["Sm", 0.7585, 0.1286, 0.4099], ["O", 0.0197, 0.6277, 0.7806], ["N", 0.0417, 0.2088, 0.0124], ["Sm", 0.384, 0.6958, 0.2623], ["Sm", 0.2515, 0.2031, 0.6583], ["O", 0.3838, 0.5108, 0.1194], ["O", 0.4823, 0.5466, 0.8297], ["O", 0.6293, 0.3843, 0.021], ["N", 0.5631, 0.6545, 0.3718], ["Sm", 0.0672, 0.7226, 0.9547], ["N", 0.0329, 0.387, 0.8443], ["Si", 0.8812, 0.6789, 0.4531], ["Sm", 0.2489, 0.3503, 0.3183], ["Sm", 0.1479, 0.5497, 0.5378], ["O", 0.6319, 0.6995, 0.7132], ["O", 0.4607, 0.0248, 0.8213], ["N", 0.6787, 0.9165, 0.0467], ["O", 0.118, 0.0456, 0.1795], ["N", 0.9637, 0.4459, 0.6174], ["Sm", 0.7683, 0.4609, 0.5282], ["Si", 0.4561, 0.2015, 0.508], ["O", 0.7705, 0.2546, 0.2501], ["Si", 0.3476, 0.9441, 0.7613], ["O", 0.1237, 0.3611, 0.4629], ["N", 0.885, 0.311, 0.437], ["O", 0.1672, 0.4446, 0.1701], ["N", 0.3897, 0.8103, 0.4221], ["Sm", 0.4307, 0.3986, 0.9524], ["Si", 0.7298, 0.0076, 0.6565], ["Sm", 0.5511, 0.7946, 0.5354], ["Sm", 0.1856, 0.108, 0.925], ["Si", 0.5298, 0.1404, 0.7733], ["Si", 0.9988, 0.3304, 0.5302], ["O", 0.6746, 0.5293, 0.1852], ["O", 0.2188, 0.7183, 0.5948], ["O", 0.5691, 0.1732, 0.4329], ["O", 0.3193, 0.1701, 0.2604], ["Si", 0.679, 0.6281, 0.2875], ["O", 0.4542, 0.2792, 0.12], ["O", 0.8632, 0.8109, 0.4121], ["Sm", 0.4769, 0.4999, 0.4742], ["Si", 0.6376, 0.0322, 0.1319], ["O", 0.5093, 0.7595, 0.1061], ["O", 0.0027, 0.2276, 0.2457], ["O", 0.2167, 0.4813, 0.7073], ["Si", 0.9619, 0.1054, 0.6706], ["Si", 0.0112, 0.1347, 0.1359], ["O", 0.0168, 0.6421, 0.4219], ["Si", 0.9587, 0.2671, 0.9059], ["O", 0.0413, 0.2079, 0.6044], ["N", 0.2864, 0.875, 0.1974], ["Si", 0.9607, 0.4945, 0.7622], ["O", 0.202, 0.9217, 0.4793], ["O", 0.1531, 0.9025, 0.0057], ["O", 0.3367, 0.0922, 0.0322], ["O", 0.6124, 0.4719, 0.6397], ["Sm", 0.6115, 0.3526, 0.2253], ["Sm", 0.3169, 0.6559, 0.7651], ["O", 0.9572, 0.1411, 0.8102], ["O", 0.4951, 0.0445, 0.1685], ["N", 0.816, 0.2915, 0.9292], ["Sm", 0.0163, 0.9148, 0.4738], ["O", 0.3907, 0.3252, 0.474], ["Sm", 0.389, 0.8983, 0.0351], ["Si", 0.2973, 0.8274, 0.5377], ["N", 0.239, 0.0422, 0.7507], ["O", 0.9161, 0.0271, 0.3691], ["O", 0.0062, 0.9768, 0.647], ["O", 0.4703, 0.2051, 0.6587], ["O", 0.0388, 0.8248, 0.2044], ["Si", 0.5565, 0.58, 0.7127], ["O", 0.953, 0.6134, 0.0542], ["Si", 0.8958, 0.3162, 0.2847], ["Si", 0.6783, 0.2631, 0.9622], ["O", 0.7836, 0.9135, 0.745], ["Si", 0.2468, 0.5297, 0.0819], ["N", 0.2693, 0.2892, 0.8464], ["Si", 0.1876, 0.4133, 0.8376], ["O", 0.5597, 0.2428, 0.8712], ["O", 0.6668, 0.9598, 0.5413], ["O", 0.1978, 0.6588, 0.1217], ["O", 0.6292, 0.4124, 0.403], ["Sm", 0.0327, 0.5898, 0.2193], ["O", 0.6979, 0.0209, 0.2587], ["O", 0.7056, 0.6833, 0.9748], ["Sm", 0.3328, 0.9889, 0.3515], ["O", 0.7999, 0.5946, 0.3678], ["O", 0.9101, 0.4387, 0.2161], ["O", 0.9168, 0.8283, 0.9146], ["N", 0.2384, 0.5226, 0.9318], ["Sm", 0.7963, 0.5065, 0.0191], ["O", 0.8285, 0.5215, 0.8153], ["N", 0.3928, 0.8661, 0.6455], ["Si", 0.1482, 0.9045, 0.1506], ["O", 0.6649, 0.1482, 0.0503], ["O", 0.9028, 0.0441, 0.1056], ["Si", 0.6504, 0.7702, 0.0736], ["O", 0.2951, 0.534, 0.3875], ["O", 0.3306, 0.8334, 0.8615], ["O", 0.3465, 0.1119, 0.504], ["Sm", 0.8134, 0.7191, 0.7847], ["O", 0.8344, 0.6536, 0.5831], ["O", 0.8289, 0.1083, 0.6097], ["Sm", 0.8535, 0.9025, 0.2328], ["O", 0.722, 0.7446, 0.204]]}, "structure_after_r2scan": {"lattice_angstrom": [[11.675, -0.13, 0.071], [-0.13, 11.477, 0.076], [0.071, 0.076, 11.363]], "sites_fractional": [["Si", 0.3983, 0.1506, 0.1379], ["O", 0.6674, 0.0806, 0.7616], ["O", 0.4515, 0.6282, 0.6342], ["Sm", 0.8231, 0.0085, 0.9243], ["Sm", 0.76, 0.1227, 0.4105], ["O", 0.0216, 0.625, 0.7734], ["N", 0.037, 0.2073, 0.0074], ["Sm", 0.3808, 0.6904, 0.2679], ["Sm", 0.2465, 0.2132, 0.6474], ["O", 0.3614, 0.4855, 0.1283], ["O", 0.4771, 0.5563, 0.8443], ["O", 0.6459, 0.372, 0.0222], ["N", 0.5655, 0.6463, 0.3794], ["Sm", 0.0687, 0.735, 0.9498], ["N", 0.033, 0.3851, 0.8423], ["Si", 0.8675, 0.6851, 0.4583], ["Sm", 0.2509, 0.3564, 0.3051], ["Sm", 0.1404, 0.5559, 0.5406], ["O", 0.6301, 0.7056, 0.7284], ["O", 0.4556, 0.0362, 0.8082], ["N", 0.6733, 0.9102, 0.0474], ["O", 0.1144, 0.0534, 0.175], ["N", 0.9653, 0.4435, 0.6166], ["Sm", 0.7646, 0.4556, 0.547], ["Si", 0.4641, 0.2019, 0.5027], ["O", 0.7728, 0.2523, 0.2461], ["Si", 0.3446, 0.9537, 0.7524], ["O", 0.1169, 0.3708, 0.451], ["N", 0.8844, 0.3136, 0.4328], ["O", 0.1471, 0.4496, 0.1669], ["N", 0.4, 0.8047, 0.4256], ["Sm", 0.4253, 0.3909, 0.9502], ["Si", 0.7365, 0.0097, 0.66], ["Sm", 0.5602, 0.7949, 0.5409], ["Sm", 0.1809, 0.102, 0.9232], ["Si", 0.5426, 0.1403, 0.766], ["Si", 0.997, 0.3339, 0.5223], ["O", 0.6689, 0.5189, 0.1961], ["O", 0.2246, 0.7222, 0.5941], ["O", 0.5521, 0.1688, 0.3995], ["O", 0.3214, 0.1701, 0.2542], ["Si", 0.6769, 0.6211, 0.2927], ["O", 0.462, 0.2721, 0.1125], ["O", 0.8426, 0.8148, 0.4181], ["Sm", 0.4748, 0.4979, 0.4894], ["Si", 0.6331, 0.025, 0.1299], ["O", 0.5064, 0.7501, 0.1027], ["O", 0.9977, 0.2312, 0.2409], ["O", 0.2152, 0.4801, 0.7064], ["Si", 0.969, 0.104, 0.6597], ["Si", 0.0073, 0.1371, 0.1343], ["O", 0.0056, 0.6665, 0.4344], ["Si", 0.96, 0.2594, 0.8963], ["O", 0.0409, 0.2114, 0.5912], ["N", 0.2856, 0.8854, 0.2086], ["Si", 0.9628, 0.4916, 0.7616], ["O", 0.2178, 0.9232, 0.4744], ["O", 0.1582, 0.9022, 0.0181], ["O", 0.3398, 0.093, 0.0263], ["O", 0.6061, 0.4785, 0.6601], ["Sm", 0.6068, 0.3359, 0.2387], ["Sm", 0.3138, 0.6627, 0.7693], ["O", 0.9792, 0.1376, 0.7995], ["O", 0.4936, 0.0419, 0.1648], ["N", 0.817, 0.2563, 0.9079], ["Sm", 0.0292, 0.9033, 0.451], ["O", 0.3883, 0.3189, 0.4767], ["Sm", 0.3828, 0.8949, 0.035], ["Si", 0.3046, 0.83, 0.5363], ["N", 0.2368, 0.0468, 0.7408], ["O", 0.9129, 0.0235, 0.3632], ["O", 0.0097, 0.9798, 0.6253], ["O", 0.5139, 0.2073, 0.6418], ["O", 0.0459, 0.835, 0.2259], ["Si", 0.5535, 0.5877, 0.728], ["O", 0.9508, 0.6338, 0.064], ["Si", 0.8939, 0.3173, 0.281], ["Si", 0.6832, 0.2546, 0.9564], ["O", 0.7932, 0.9109, 0.7365], ["Si", 0.2362, 0.5273, 0.081], ["N", 0.2678, 0.2929, 0.8446], ["Si", 0.1847, 0.413, 0.8379], ["O", 0.5669, 0.2406, 0.8656], ["O", 0.6649, 0.9778, 0.5461], ["O", 0.2042, 0.6597, 0.1219], ["O", 0.6265, 0.4, 0.4235], ["Sm", 0.0311, 0.5978, 0.2287], ["O", 0.6911, 0.0146, 0.2568], ["O", 0.705, 0.6796, 0.9798], ["Sm", 0.3702, 0.9945, 0.356], ["O", 0.7995, 0.5951, 0.3684], ["O", 0.9052, 0.4405, 0.2103], ["O", 0.9175, 0.8411, 0.9187], ["N", 0.2309, 0.522, 0.932], ["Sm", 0.7992, 0.507, 0.0332], ["O", 0.8348, 0.5135, 0.8188], ["N", 0.3955, 0.8724, 0.6436], ["Si", 0.1518, 0.9141, 0.1632], ["O", 0.6659, 0.1372, 0.0439], ["O", 0.8998, 0.0473, 0.1075], ["Si", 0.6446, 0.7647, 0.0747], ["O", 0.2945, 0.5364, 0.3885], ["O", 0.3178, 0.8465, 0.8566], ["O", 0.3596, 0.1088, 0.5186], ["Sm", 0.8139, 0.7189, 0.7928], ["O", 0.8214, 0.6506, 0.5875], ["O", 0.833, 0.1131, 0.6169], ["Sm", 0.8483, 0.8957, 0.2257], ["O", 0.713, 0.7362, 0.2037]]}, "run_times": ["r²SCAN and HSE06 on the channel's crystal in our DFT code (8 atoms): 120 s on 16 vCPUs (Intel Xeon).", "melt, quench and vibrations of the glass with PET-MAD, 6 runs (109 atoms): 1,698 to 2,359 s each on 4 vCPUs (AMD EPYC).", "r²SCAN relaxation of the glass in our DFT code, 6 runs (109 atoms): 157 to 579 s each on 16 vCPUs (AMD EPYC, Intel Xeon).", "levels of the glass in our DFT code, once with HSE06 and twice with dielectric-dependent PBE0, 6 runs (109 atoms): 177 to 545 s each on 16 vCPUs (AMD EPYC, Intel Xeon).", "melt and quench of the insulator on the channel with PET-MAD, 10 runs (227 atoms): 694 to 3,083 s each on 16 vCPUs (AMD EPYC, Intel Xeon).", "r²SCAN relaxation of the stack in our DFT code, 10 runs (227 atoms): 159 to 442 s each on 16 vCPUs (AMD EPYC, Intel Xeon)."]}